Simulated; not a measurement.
{"formula": "Dy2OS2", "space_group": "Pnma", "property": "point defect", "of": {"defect": "S on O's site"}, "method": {"name": "DD-RSH-CAM supercell at one k-point, with the atoms held where r²SCAN left them after a search in PBEsol, and corrected for its size", "program": "VASP 6.6.1, with our DFT code for the band gap and the permittivities, and pydefect 0.10.1 for the correction"}, "notes": ["Charges from +2 to −2 were calculated, in a supercell of 80 atoms whose images lie 10.1 Å apart. There, at one mean-value k-point, away from Γ, VASP relaxed 17 defect structures with PBEsol, and then, with r²SCAN, the best at each charge that the defect held. A relaxation stops, often at its first step in the second functional, once it is predicted to gain under 4 meV more in the first or 8 meV in the second, and that gain is counted. One that runs out of steps may have up to 50 meV left. The size correction (after Kumagai and Oba) uses a static permittivity of 15.3 to 18.1 by axis.", "An electron that might trap itself beside it wasn't sought. Only the nearest neighbours are listed, so longer bonds may be left out.", "In our tests on nine oxides of Zn, Cd or main-group metals, DD-RSH-CAM's gap was always wider than the measured one, by 0.7 eV on average. So this gap may be too wide, and levels may lie nearer one edge or both than is given.", "The remaining notes are on the crystal's structure and ground state.", "Dy is calculated as trivalent, with its 4f electrons held in the core, so their moment and levels are left out. Its PAW file is pslibrary's, regenerated with an added f projector that was set by agreement with VASP.", "The gap in r²SCAN is usually too narrow, but the 4f levels that are left out, above all Pr's and Tb's, can really lie inside a wide gap, and make the real one narrower still."], "caution": "Some of these results are doubtful; see the notes after them.", "values": {"host_band_gap_eV": 3.59, "stable_charges": [2, 0], "transition_levels": [{"charges": "+2/0", "above_valence_band_eV": 1.36, "below_conduction_band_eV": 2.24}]}, "structure": {"cell": {"a": 15.536, "b": 3.796, "c": 6.727}, "sites": [["Dy", "4c", 0.0408, 0.25, 0.2054], ["Dy", "4c", 0.1645, 0.25, 0.7557], ["O", "4c", 0.0307, 0.25, 0.8689], ["S", "4c", 0.3187, 0.25, 0.5454], ["S", "4c", 0.4004, 0.25, 0.0133]], "relaxed_in": "r²SCAN", "starting_structure": "a measured one from the Crystallography Open Database"}, "ground_state": {"method": "r²SCAN", "program": "our DFT code", "energy_above_hull_meV_per_atom": 12, "magnetic_order_without_4f_moments": "none"}, "notes_on_the_results": {"notes": ["VASP then ran DD-RSH-CAM on four of the defect's structures and on the perfect cell, with the atoms held. Those are the states that were stable in r²SCAN or might become so, and the hybrid hasn't tested any other charge. The valence-band top is the perfect cell's highest level, moved by r²SCAN's step from its k-point to the true top, and the gap of 3.6 eV is DD-RSH-CAM's by our DFT code. The 4f electrons of Dy are held in the core, so any band edge, level or trapping that they would bring is left out. DD-RSH-CAM's share of exact exchange falls from 100% at short range to 18% at long range, which is the inverse of the crystal's electronic permittivity, and is half way between at 0.4 Å.", "As the Fermi level rises through the gap, the defect's charge goes from +2 to 0. (+2/0) lies 1.36 eV above the valence-band top and 2.24 eV below the conduction-band bottom. It takes more than one electron at once (negative U), and there the charge +1 lies 0.32 eV higher. No negative state was found to be stable in the gap.", "Counting from the valence-band top, the study from r²SCAN's energies, in HSE06's gap of 3.1 eV, has (+2/0) at 0.99 eV. That puts (+2/0) 2.14 eV below HSE06's conduction-band bottom.", "At a charge of 0, it has 4 Dy at 2.53 to 2.57 Å and 2 O at 2.93 Å, where O had 4 Dy at 2.21 to 2.27 Å and 2 O at 2.76 Å. At a charge of +2, it has 1 S at 2.08 Å, where O had 4 Dy at 2.21 to 2.27 Å (of which 4 Dy are now 2.63 to 2.85 Å away), and lies 0.6 Å off the site, and one Dy atom has moved 1.0 Å away from the defect's site.", "Another form of this crystal is 3 meV per atom lower, so this one may be unstable to a distortion that this supercell can't hold."], "on_the_method": {"known_error": "This sort of defect wasn't checked systematically, but donors' levels deeper than 0.1 eV were 0.4 eV from measured ones on average, and anion vacancies' 0.2 eV."}}, "run_times": {"this_property": ["Our DFT code, r²SCAN DFPT permittivity and Born charges with their ground state (20 atoms, 40 k-points, 384-point k-mesh for the field's response in a reduced basis): 9.8 min on 16 vCPUs (Intel Xeon).", "Our DFT code, RPA@r²SCAN dielectric matrix at one q-point with its ground state (20 atoms, 2 k-points, 1,655 empty bands, 150 eV screening cutoff): 70 s on 16 vCPUs (Intel Xeon).", "Our DFT code, DD-RSH-CAM single point (20 atoms, 24 k-points): 2.7 min on 16 vCPUs (Intel Xeon).", "Our DFT code, r²SCAN single point (20 atoms, 24 k-points): 19 s on 4 vCPUs (Intel Xeon).", "Our DFT code, HSE06 single point (20 atoms, 24 k-points): 2.0 min on 16 vCPUs (AMD EPYC).", "Our DFT code, r²SCAN single point with band energies (20 atoms, 64 k-points, bands at 4 k-points): 28 s on 4 vCPUs (Intel Xeon).", "Our DFT code, r²SCAN DFPT Γ-point phonons, permittivity and Born charges with their ground state (20 atoms, 40 k-points, 384-point k-mesh for the field's response in a reduced basis): 12 min on 16 vCPUs (AMD EPYC).", "pydefect, finite-size charge corrections, 25 runs: 1 to 5 s each on 4 vCPUs, summing to 50 s.", "Its runs, timed or not, include those on the perfect crystal, and the semilocal search for the defect's structures."]}}